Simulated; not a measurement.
{"formula": "Y(NH3)5(BH4)3", "space_group": "P6_3", "property": "effective masses", "method": {"name": "r²SCAN+rVV10 without spin–orbit coupling or phonons, as the bare bands' conductivity masses, averaged over each edge's carriers at 300 K", "program": "The DFT code and BoltzTraP2 26.3.1", "known_error": "We have no test on crystals of molecules or on bands as narrow as its electrons', whose masses depend strongly on the functional, and whose real carriers often hop as small polarons."}, "notes": ["A carrier's mass is the harmonic mean over directions.", "The distance to the next band is the least at one k-point, among the states within 0.1 eV of the edge.", "The remaining notes are on the crystal's structure and ground state.", "In a crystal of molecules, the gap in r²SCAN+rVV10 was typically 35 to 45% narrower than by G₀W₀ in our tests."], "values": {"electron_mass_mₑ": 6.7, "electron_masses_by_direction_mₑ": {"in the ab plane": 10, "along c": 4.0}, "electron_density_of_states_mass_mₑ": 6.8, "effective_density_of_conduction_states_at_300_K_per_cm3": 4.4e+20, "conduction_bottom_at": "K", "distance_to_the_next_conduction_band_eV": 0.0, "hole_mass_mₑ": 2.4, "hole_masses_by_direction_mₑ": {"in the ab plane": 1.6, "along c": 23}, "hole_density_of_states_mass_mₑ": 4.1, "effective_density_of_valence_states_at_300_K_per_cm3": 2.1e+20, "valence_top_at": "A", "distance_to_the_next_valence_band_eV": 0.0}, "structure": {"cell": {"a": 9.124, "c": 9.247}, "sites": [["N", "2b", "1/3", "2/3", 0], ["N", "2b", "1/3", "2/3", 0.5274], ["N", "6c", 0.0681, 0.39, 0.3131], ["H", "6c", 0.0472, 0.6665, 0.3648], ["H", "6c", 0.0246, 0.218, 0.7177], ["H", "6c", 0.066, 0.2922, 0.2583], ["H", "6c", 0.0383, 0.6071, 0.7858], ["H", "6c", 0.054, 0.3533, 0.4186], ["H", "6c", 0.0778, 0.6437, 0.1524], ["H", "6c", 0.1519, 0.471, 0.7419], ["H", "6c", 0.2292, 0.5682, 0.5742], ["H", "6c", 0.2358, 0.5598, 0.9557], ["Y", "2b", "1/3", "2/3", 0.2692], ["B", "6c", 0.0136, 0.3425, 0.7444]], "relaxed_in": "r²SCAN+rVV10", "starting_structure": "a calculated one from the Materials Project"}, "ground_state": {"method": "r²SCAN+rVV10", "program": "dft", "energy_above_hull_meV_per_atom": 35, "magnetic_order": "none"}, "notes_on_the_results": {"notes": ["Two bands meet at the valence top, to within 5 meV."]}, "run_times": {"this_property": ["r²SCAN+rVV10 single point with band energies, 5 runs (72 atoms, 3×3×3 k-mesh): from 12 s (bands at 11 k-points) to 92 s (bands at 320 k-points) on 16 vCPUs (AMD EPYC), summing to 4.1 min.", "BoltzTraP2, band interpolation and Boltzmann transport (72 atoms, 11 bands, 117 irreducible k-points): 4 s on 4 vCPUs (AMD EPYC).", "Together these used 66 vCPU-minutes."]}}